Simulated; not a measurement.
{"formula": "MgIn2S4", "space_group": "Imma", "property": "the elastic constants, and the bulk, shear and Young's moduli", "method": {"name": "small strains, starting from the crystal as relaxed in optB86b-vdW", "program": "VASP 6.6.1", "run_in": "optB86b-vdW", "as_run": ["VASP strained the relaxed crystal, in optB86b-vdW."], "by_quantity": ["elastic constant C₁₁, elastic constant C₁₂, elastic constant C₁₃, elastic constant C₃₃, elastic constant C₄₄, elastic constant C₆₆: optB86b-vdW; in the model cell's axes, which needn't be the real crystal's"], "in_general": "The cell is strained slightly along each independent direction, its atoms are relaxed, and the elastic constants are read from the stresses, in the ground state's own method and magnetic order. The moduli are Hill's means for a dense polycrystal at 0 K. They say how a perfect crystal gives at first, and nothing of when it yields or breaks. Our DFT code, VASP or ABINIT gives the forces and stresses, and our own scripts fit the constants to them. Outside our DFT code they also relax the atoms, and they correct VASP's stress for its cutoff.", "caveats": ["The real crystal is a cubic spinel that is mostly inverse, with Mg and In mixed on the octahedral sites. This is an ordered model of the wholly inverse one, in Imma, whose a and b axes lie at 45° to the cube's."]}, "notes": ["VASP strained the relaxed crystal, in optB86b-vdW."], "values": {"bulk_modulus_in_GPa": 70, "shear_modulus_in_GPa": 26, "Young's_modulus_in_GPa": 68}, "structure": {"cell": {"a": 7.672, "b": 7.591, "c": 10.742}, "sites": [["Mg", "4a", 0, 0, 0], ["In", "4c", 0.25, 0.25, 0.25], ["In", "4e", 0, 0.25, 0.6149], ["S", "8h", 0, 0.0117, 0.2408], ["S", "8i", 0.2267, 0.25, 0.0079]], "relaxed_in": "optB86b-vdW", "starting_structure": "a guess, made by putting its elements into the structure of NiFe2O4 from the Materials Project"}, "notes_on_the_results": {"notes": ["Elastic constants in GPa (atoms relaxed under strains of about 1%, x along a and y in the plane of a and b): C₁₁ = 119, C₁₂ = 35.8, C₁₃ = 61.0, C₂₂ = 107, C₂₃ = 59.4, C₃₃ = 87.9, C₄₄ = 37.9, C₅₅ = 39.6, C₆₆ = 13.5.", "A polycrystal, by Hill's mean: bulk modulus 69.6 GPa, shear modulus 25.6 GPa, Young's modulus 68.3 GPa, Poisson's ratio 0.34."]}, "run_times": {"this_calculation": ["The learned potential PET-OMat, finite-difference Hessian to precondition DFT's relaxation, 7 runs (14 atoms): 8 to 10 s each on 4 vCPUs (AMD EPYC), summing to 64 s.", "VASP, optB86b-vdW relaxation in a fixed cell for the elastic constants, 7 runs (14 atoms, 192 k-points): from 11 min (2 steps) to 28 min (3 steps) on 16 vCPUs (AMD EPYC), summing to 2.2 h.", "Together these used 35 vCPU-hours."]}}